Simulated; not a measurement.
{"property": "core-level binding energies and their shifts (XPS)", "surface": "fluorinated wurtzite ZnO(10-10), with 11.9 F per nm²", "species": "GaMe3 (trimethylgallium), after a reaction on the surface. It is split into C2H6Ga (bonded to the surface's F and O) and CH3 (bonded to the surface's Zn). Within the adsorbate 1 Ga–C bond opened. Within the slab 1 Zn–O and 1 Zn–F bonds opened.", "structure_from": "r²SCAN+rVV10 in our DFT code relaxed it, after a search with a learned potential. That search was for the whole adsorbate and met this product on the way, so other products may lie lower, and the barrier to it wasn't calculated. In that functional it lies at -1.56 eV from the clean slab and the free adsorbate.", "series": ["Core levels of the products of the adsorption of the compounds MMe3 on fluorinated wurtzite ZnO(10-10), with 11.9 F per nm², changing the central atom M", "Core levels of the products of the adsorption of GaMe3 on fluorinated crystalline oxides, changing the oxide", "Core levels of the products of the adsorption of GaMe3 on wurtzite ZnO(10-10), changing how the surface is ended"], "slab": "The slab was cut from the bulk crystal, with 4 bilayers, of which the lowest 2 are held. Some of the top layer's O were each exchanged for two F, at places that were sought with the learned potential PET-MAD and ranked in r²SCAN+rVV10. That layer is an oxyfluoride, with about a quarter of the F below the surface. Its back has the same ending, which is held too. Here its cell has 32 F, 64 Zn, 48 O, Ga, 3 C and 9 H in all, on 1.34 nm², which makes 0.75 of the added species per nm². The clean face is metastable, as a rearranged form of a slab of 144 atoms lies about 1.6 eV lower in r²SCAN+rVV10.", "definition": "A binding energy is the energy that takes one electron out of that atom's core shell, with the other electrons relaxed and the nuclei held, as in the main line of an X-ray photoelectron spectrum (XPS). It counts from the clean face's vacuum level, with the substrate's own lines held where they are on the clean face, as spectra are aligned in practice. A measured spectrum counts from the sample's Fermi level, and so lies several eV lower, so it's the distances between the lines here, the substrate's included, that compare with one. A shift is this line less the other, so that a positive one is a higher binding energy. Its initial-state part is the change in the depth of the shell's Kohn–Sham level without a hole, and its final-state part is the rest, which is negative where the hole is better screened. Satellites, multiplets and vibrations are left out.", "method": "Plane-wave PAW DFT in VASP 6.6.1, in r²SCAN, HSE06 and PBEsol, all on that one structure, with a cutoff of 450 eV, real-space projectors, Gaussian smearing of 0.05 eV, the Γ point, and the Coulomb kernel cut off across the vacuum. The PAW files are F, Zn, O, Ga_d, C and H. Each energy is the difference of two self-consistent total energies, with and without the hole (ΔSCF). The hole is spherical and has no spin, and the rest of the core is frozen. The runs have no spin. The electron leaves the slab. Our own classical correction turns the thin slab, with a hole in every cell, into a thick solid with one hole. It treats the hole as a charge in a layered dielectric (after Komsa and Pasquarello, Phys. Rev. Lett. 110, 095505, 2013), whose permittivity is the slab's own answer to a field in r²SCAN. With a hole the bands' fillings are held, with few or no empty bands, so VASP's warnings of too few bands and of their order are expected. The energy is minimised until a step gains under 3 meV, or for at most 16 steps (twice, if those still gain over 30), in PBEsol from the ground state's orbitals, and then in each other functional from the last one's. That aims at the state which grows out of the ground state, though where the hole pulls an empty level down, electrons can drift into it. Charges are Bader's, from critic2, and count the hole's own. They're only a rough guide to a shift, since a hole makes its atom's basin swell, and the border between two atoms of one element moves easily. So a species' gain of Bader electrons overstates what the hole draws from the slab, most of all where its atom is bonded to the surface. A bond here is a distance within about 0.4 Å of the sum of two covalent radii.", "scale": "The calculation gives only differences, so each functional is made to match one measured line of each element, which no shift depends on: Ga 2p3/2 at 1116.4 eV from the Fermi level in gallium (as given by the X-Ray Data Booklet), with HSE06 made to match r²SCAN on GaMe3 gas instead; C 1s at 290.84 eV in CH4 gas (as given by Wang and Chong, 2025); O 1s at 539.9 eV in H2O gas (as given by Ozaki et al., 2016); Zn 2p3/2 at 1021.8 eV from the Fermi level in zinc (as given by the X-Ray Data Booklet), with HSE06 made to match r²SCAN on ZnMe2 gas instead; F 1s at 694.31 eV in HF gas (as given by Beach, 1985). ", "known_errors": "Our lab check was on OH, water and small molecules on oxides, half of them on TiO₂. r²SCAN missed 14 measured shifts between two lines of one element in one sample by 0.30 eV on average, or 11% of their mean size (HSE06 by 0.31 eV and PBEsol by 0.29 eV), and by 1.1 at most, and had the right sign in 14 of the 14 of 0.2 eV or more. It missed 4 distances between lines of unlike elements by 0.34 eV on average, or 0.16% (HSE06 by 0.26 eV and PBEsol by 0.53 eV), and by 0.5 at most. That met our own marks. It had no case like this one, with such a species on this sort of substrate, so these values' errors may be larger. The scale of Ga and Zn is set in a metallic crystal, and carries over to other materials less well. On such scales r²SCAN's binding energies of gases were off from measurements by -0.1 to +0.1 eV for Sn, -1.2 to -0.3 eV for Ti, -1.1 to -0.3 eV for Cr, +0.3 to +0.4 eV for Fe and +0.2 to +0.9 eV for Co (at most 0.3%), and no other element was tested. A distance between such a line and another element's has that error too, and shifts between like compounds should be surer. On the molecules by which we chose the PAW files, r²SCAN's shifts differed on average from those of all-electron PySCF, whose whole core relaxes, by 0.04 eV for Ga (2%; 4 molecules; 0.29 eV in the final-state part alone), 0.05 eV for C (1%; 10 molecules; 0.03 eV in the final-state part alone), 0.03 eV for O (2%; 8 molecules; 0.05 eV in the final-state part alone), 0.14 eV for Zn (6%; 3 molecules; 0.29 eV in the final-state part alone) and 0.03 eV for F (3%; 8 molecules; 0.01 eV in the final-state part alone). In tests on a few insulators and semiconductors, a line moved by 0.03 eV on average and 0.16 at most with the holes twice as far apart, at the same coverage (21 holes, in PBEsol); by 0.03 eV on average and 0.10 at most with a thicker slab (9 holes, in PBEsol); by 0.01 eV on average and 0.08 at most with a finer k-mesh (15 holes, in PBEsol); by 0.03 eV on average and 0.13 at most with a cutoff of 600 eV and exact projectors (9 holes, in r²SCAN). Between our thin slabs of one compound, the distance of the substrate's own lines from each other varies by up to about 0.4 eV (0.7 in SrTiO₃). No shift of a surface species from a free molecule was checked against measurements, and such a one also has the error of the face's vacuum level. The lines are for this coverage, and include the field of the species in the other cells. In three PBEsol tests outside metals, a quarter of the coverage moved a line by 0.14 to 0.37 eV, or 14 to 27% of the species' change to the vacuum level. A line also depends on its structure: bonds 0.02 Å shorter moved one molecule's Hf 4f by 0.22 eV.", "substrate": {"about": "Its own lines are of a hole on one atom near the clean slab's middle, which is only 6 Å under its outermost atoms, moved by their initial-state shifts to the mean of that element's atoms there.", "binding_energy_eV": {"Zn 2p3/2": {"r²SCAN": 1027.9, "HSE06": 1028.14, "PBEsol": 1027.7}, "O 1s": {"r²SCAN": 537.17, "HSE06": 537.24, "PBEsol": 537.19}}, "standard_deviation_of_those_atoms'_levels_in_r²SCAN_eV": {"Zn": 0.08, "O": 0.09}, "electronic_permittivity_in_the_slab's_middle_in_r²SCAN": 4.3, "change_of_the_vacuum_level_from_the_clean_face's_in_r²SCAN_eV": -0.71}, "lines": [{"line": "Ga 2p3/2", "atom": "Ga1", "which_is": "Ga in C2H6Ga, bonded to 2 C, and to F and O of the surface", "atoms_like_it_with_itself": 1, "bond_lengths_ang": {"C": [1.94, 1.95], "surface F": [1.95], "surface O": [2.03]}, "height_over_the_clean_face's_outermost_heavy_atom_ang": 0.3, "binding_energy_eV": {"r²SCAN": 1123.56, "HSE06": 1123.69, "PBEsol": 1123.31}, "shifts": [{"from": "free GaMe3's Ga bonded to 3 C", "eV": {"r²SCAN": 0.4, "HSE06": 0.53, "PBEsol": 0.24}, "initial-state_part_in_r²SCAN_eV": 1.33, "final-state_part_in_r²SCAN_eV": -0.93}], "in_r²SCAN": {"bader_charge_without_and_with_the_hole_e": [1.46, 1.78], "species'_gain_of_bader_electrons_with_the_hole": 0.23, "correction_for_the_hole's_images_already_included_eV": 2.82}}, {"line": "C 1s", "atom": "C2", "which_is": "C in CH3, bonded to 3 H, and to Zn of the surface", "atoms_like_it_with_itself": 1, "bond_lengths_ang": {"H": [1.09, 1.09, 1.09], "surface Zn": [1.9]}, "height_over_the_clean_face's_outermost_heavy_atom_ang": 1.2, "binding_energy_eV": {"r²SCAN": 289.9, "HSE06": 289.94, "PBEsol": 289.93}, "shifts": [{"from": "free GaMe3's C bonded to 3 H and Ga", "eV": {"r²SCAN": 0.32, "HSE06": 0.35, "PBEsol": 0.26}, "initial-state_part_in_r²SCAN_eV": 1.45, "final-state_part_in_r²SCAN_eV": -1.13}], "in_r²SCAN": {"bader_charge_without_and_with_the_hole_e": [-0.31, -1.19], "species'_gain_of_bader_electrons_with_the_hole": 0.46, "correction_for_the_hole's_images_already_included_eV": 2.92}}, {"line": "C 1s", "atom": "C3", "which_is": "C in C2H6Ga, bonded to 3 H and Ga", "atoms_like_it_with_itself": 2, "bond_lengths_ang": {"H": [1.09, 1.09, 1.09], "Ga": [1.94]}, "height_over_the_clean_face's_outermost_heavy_atom_ang": 1.2, "binding_energy_eV": {"r²SCAN": 289.8, "HSE06": 289.89, "PBEsol": 289.77}, "shifts": [{"from": "free GaMe3's C bonded to 3 H and Ga", "eV": {"r²SCAN": 0.22, "HSE06": 0.3, "PBEsol": 0.09}, "initial-state_part_in_r²SCAN_eV": 1.26, "final-state_part_in_r²SCAN_eV": -1.04}], "in_r²SCAN": {"bader_charge_without_and_with_the_hole_e": [-0.38, -1.21], "species'_gain_of_bader_electrons_with_the_hole": 0.14, "correction_for_the_hole's_images_already_included_eV": 2.93}}, {"line": "O 1s", "atom": "O4", "which_is": "surface O bonded to 3 Zn, and to Ga of the species", "atoms_like_it_with_itself": 1, "bond_lengths_ang": {"Zn": [1.92, 1.95, 2.02], "species Ga": [2.03]}, "height_over_the_clean_face's_outermost_heavy_atom_ang": -1.6, "binding_energy_eV": {"r²SCAN": 537.48, "HSE06": 537.54, "PBEsol": 537.49}, "shifts": [{"from": "the substrate's own line", "eV": {"r²SCAN": 0.31, "HSE06": 0.3, "PBEsol": 0.3}, "initial-state_part_in_r²SCAN_eV": 0.08, "final-state_part_in_r²SCAN_eV": 0.23}], "in_r²SCAN": {"bader_charge_without_and_with_the_hole_e": [-1.26, -0.8], "correction_for_the_hole's_images_already_included_eV": 2.6}}, {"line": "Zn 2p3/2", "atom": "Zn5", "which_is": "surface Zn bonded to F, and to C of the species", "atoms_like_it_with_itself": 1, "bond_lengths_ang": {"F": [1.82], "species C": [1.9]}, "height_over_the_clean_face's_outermost_heavy_atom_ang": 0.4, "binding_energy_eV": {"r²SCAN": 1029.26, "HSE06": 1029.41, "PBEsol": 1029.04}, "shifts": [{"from": "the substrate's own line", "eV": {"r²SCAN": 1.36, "HSE06": 1.28, "PBEsol": 1.34}, "initial-state_part_in_r²SCAN_eV": 0.8, "final-state_part_in_r²SCAN_eV": 0.56}], "in_r²SCAN": {"bader_charge_without_and_with_the_hole_e": [1.05, 1.65], "correction_for_the_hole's_images_already_included_eV": 2.82}}, {"line": "F 1s", "atom": "F6", "which_is": "surface F bonded to Zn, and to Ga of the species", "atoms_like_it_with_itself": 1, "bond_lengths_ang": {"Zn": [1.91], "species Ga": [1.95]}, "height_over_the_clean_face's_outermost_heavy_atom_ang": -0.3, "binding_energy_eV": {"r²SCAN": 691.32, "HSE06": 691.31, "PBEsol": 691.17}, "in_r²SCAN": {"bader_charge_without_and_with_the_hole_e": [-0.77, -0.03], "correction_for_the_hole's_images_already_included_eV": 2.73}}, {"line": "O 1s", "atom": "O7", "which_is": "surface O bonded to 3 Zn", "atoms_like_it_with_itself": 1, "bond_lengths_ang": {"Zn": [1.88, 1.89, 1.91]}, "height_over_the_clean_face's_outermost_heavy_atom_ang": -2.7, "binding_energy_eV": {"r²SCAN": 536.15, "HSE06": 536.15, "PBEsol": 536.23}, "shifts": [{"from": "the substrate's own line", "eV": {"r²SCAN": -1.02, "HSE06": -1.1, "PBEsol": -0.96}, "initial-state_part_in_r²SCAN_eV": -1.21, "final-state_part_in_r²SCAN_eV": 0.19}], "in_r²SCAN": {"bader_charge_without_and_with_the_hole_e": [-1.24, -0.77], "correction_for_the_hole's_images_already_included_eV": 2.48}}], "agreement_of_the_functionals": {"shifts_whose_sign_they_agree_on": 5, "shifts_whose_sign_they_disagree_on": 0, "other_shifts_within_0.1_eV_of_zero_in_one_or_more": 1, "their_mean_span": "0.13 eV, or 22% of the shifts' mean size"}, "clean_face's_top_atoms'_binding_energies_in_r²SCAN_eV": ["F bonded to 2 Zn, 0.0 Å deep: 690.70", "Zn bonded to 2 O and 2 F, 1.2 Å deep: 1028.17", "O bonded to 3 Zn, 1.8 Å deep: 536.53", "F bonded to 3 Zn, 1.9 Å deep: 691.98", "Zn bonded to 3 F and O, 1.4 Å deep: 1028.73", "Zn bonded to 3 O and F, 2.6 Å deep: 1027.94", "O bonded to 4 Zn, 2.6 Å deep: 536.99", "F bonded to 2 Zn, 0.6 Å deep: 691.15"], "structure": {"about": "In Å, with z along the outward normal. The atoms with lines are numbered, and the rest of the species and the slab's nearest atoms follow.", "cell_ang": [[12.903, 0.0, 0.0], [0.0, 10.392, 0.0], [0.0, 0.0, 25.0]], "atoms": ["Ga1 0.00 0.00 0.00", "C2 -1.59 4.55 0.91", "C3 -1.60 -0.62 0.91", "O4 0.05 -0.66 -1.92", "Zn5 -3.11 3.85 0.02", "F6 -0.65 1.73 -0.63", "O7 -5.08 1.98 -3.00", "H -1.13 3.77 1.53", "H -1.89 5.38 1.54", "H -0.86 4.90 0.18", "C 1.84 0.25 0.57", "H 2.56 0.33 -0.25", "H 2.14 -0.61 1.17", "H 1.93 1.16 1.17", "H -1.51 -1.64 1.27", "H -1.77 0.03 1.76", "H -2.48 -0.55 0.26", "F -4.69 2.97 -0.25", "Zn -4.91 0.11 -2.91", "Zn -4.79 2.64 -4.74", "Zn -6.09 2.87 -1.65", "Zn 0.50 2.94 -1.56", "Zn -1.42 -0.01 -2.97", "Zn 1.55 0.10 -2.91", "Zn 0.23 -2.65 -1.68", "F -3.14 4.84 -2.04", "F 3.31 -0.73 -2.30", "O 0.08 4.70 -2.08", "F 2.07 3.10 -0.39", "F -1.50 -3.02 -0.88", "F -3.12 -0.73 -2.27", "F 1.74 -2.68 -0.40", "F -1.44 1.93 -3.21", "Zn 3.36 2.58 -1.71", "Zn -3.21 -2.75 -1.70", "O -6.37 2.04 -5.85", "O -4.77 -0.55 -4.82", "F -4.61 -2.78 -0.34", "O 1.69 -3.14 -2.95", "O -6.38 -0.76 -2.09", "O 1.78 2.01 -2.86"]}, "run_times": ["the ground state of a slab in VASP, in PBEsol and then r²SCAN and then HSE06, with its answer to a field (157 atoms): 3,871 s on 16 vCPUs (Intel Xeon).", "a core hole of a slab in VASP, in PBEsol and then r²SCAN and then HSE06, 7 runs (157 atoms): 2,815 to 4,039 s each on 16 vCPUs (AMD EPYC, Intel Xeon)."]}